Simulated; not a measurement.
{"formula": "Rb2AgCuF6", "space_group": "Fm-3m", "property": "refractive index and optical absorption", "method": {"name": "r²SCAN by independent particles, moved to HSE06's gap, without excitons, local fields, phonons or spin–orbit coupling", "program": "dft", "known_error": "We have no test on magnets, and in our tests on 54 other crystals with direct gaps over 1.2 eV, it missed the refractive index measured below the gap by 3% on average."}, "notes": ["HSE06 can hold up moments and open a false gap in a compound of more than divalent copper that is really a metal.", "The onsets share the error of HSE06's gap. In our tests on 44 magnetic insulators of 3d metals, HSE06 missed the measured gap, mostly an edge of absorption, by 0.7 eV on average, and was usually too wide.", "The remaining notes are on the crystal's structure and ground state.", "A non-collinear magnetic order, of which none was calculated, may be lower.", "r²SCAN can choose the wrong magnetic order, or give one to a crystal that really has none."], "caution": "Some of these results are doubtful; see the notes after them.", "values": {"refractive_index_at_long_wavelengths": 2.5, "electronic_permittivity": 6.24, "refractive_index_at_589_nm": 2.45, "abbe_number": null, "onset_of_direct_absorption_at_1_per_μm_eV": 1.73, "onset_above_band_gap_eV": 0.36, "onset_of_direct_absorption_at_10_per_μm_eV": 1.81, "direct_absorption_at_589_nm_per_μm": 81, "efficiency_of_an_ideal_solar_cell_0.5_μm_thick_by_direct_absorption_percent": 21.9}, "structure": {"cell": {"a": 8.465}, "sites": [["Rb", "8c", 0.25, 0.25, 0.25], ["Ag", "4a", 0, 0, 0], ["Cu", "4b", 0.5, 0.5, 0.5], ["F", "24e", 0.2719, 0, 0]], "relaxed_in": "r²SCAN", "starting_structure": "a calculated one from the Open Quantum Materials Database"}, "ground_state": {"method": "r²SCAN", "program": "dft", "energy_above_hull_meV_per_atom": 0, "magnetic_order": "antiferromagnetic"}, "notes_on_the_results": {"notes": ["Every transition is moved up by 1.03 eV, which makes the least direct gap 1.51 eV, as in HSE06. The band gap in HSE06 is 1.36 eV, and without phonons nothing is absorbed between the two.", "The transition across r²SCAN's least direct gap is forbidden or nearly so: its Kane energy 2|p|²/m is under 0.01 eV. The first transition at that point whose mean Kane energy is 1 eV or more lies 0.45 eV higher.", "The polarisations' onsets lie close together: their spread, from where one reaches 1 per μm to where all do, is 0.07 eV.", "Up to 9 eV, the mean ε₂, smoothed by 0.1 eV, has peaks of 27 at 2.0 eV, 0.35 at 3.6 eV and 1.0 at 6.5 eV.", "Light of 589 nm lies above the direct gap, so the index there is the real part of a complex one, which we haven't tested and which can change fast with the wavelength. The mean index doesn't rise from 656 nm to 486, where it is 5.97 and 0.61, so it has no Abbe number.", "Sunlight (AM1.5G) offers 34.3 mA/cm² above the band gap of 1.36 eV, of which a film 500 nm thick on a mirror, with no reflection at its front, absorbs 22.6 by direct transitions. With only the radiative loss of a perfect absorber with that gap, a film's efficiency would be 21.9%. That is as uncertain as the absorption near the edge.", "The shift exceeds the gap that it corrects, so the strength of the absorption near the edge is uncertain. Where that absorption is strong, the index is uncertain too, even at long wavelengths. In a magnet one shift for all transitions is crude, and those within an ion's own shell, which colour many such crystals, are missing. Its magnetic order, with its orbitals, has less symmetry than the given structure, and so adds to any difference between polarisations. Domains, or warmth, would average that part out.", "The order of its spins splits polarisations that the given structure makes alike, so the spread of the onsets is unsure, and the birefringence may owe something to that order.", "The remaining notes are on the crystal's structure and ground state.", "In its magnetic order, a distortion strains the crystal by up to 0.8% and shifts atoms by up to 0.02 Å, which is averaged out in the structure that is given.", "Without a U, the gap in r²SCAN of a compound with moments on an open d shell can be several times too narrow."]}, "run_times": {"this_property": ["HSE06 single point with band energies (20 atoms, 32 k-points, bands at 3 k-points, spin-polarised): 51 s on 16 vCPUs (Intel Xeon).", "r²SCAN single point with independent-particle optics (20 atoms, 256 k-points, 162 bands, k·p interpolation between the k-points, spin-polarised): 94 s on 16 vCPUs (Intel Xeon).", "r²SCAN single point with independent-particle optics (20 atoms, 256 k-points, 1 k-point for the optics, 24 empty bands, spin-polarised): 47 s on 16 vCPUs (Intel Xeon).", "Together these used 51 vCPU-minutes."]}}